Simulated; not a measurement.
{"material": "amorphous In₄₀Zn₃₇Zr₂₃ oxide", "nominal_atomic_percent": {"In": 16.46, "O": 58.85, "Zn": 15.23, "Zr": 9.47}, "how_its_cells_were_made": "The learned potential PET-MAD-S 1.6 cooled 6 melts of about 98 atoms (starting temperature 3800 to 4200 K) at 84 to 250 K/ps, with its pressure corrected to DFT's, to 45% of their starting temperature, and then to 300 K in a few ps. VASP, in r²SCAN+rVV10 without spin, then relaxed each glass's atoms and volume at 0 K. Springs kept the hot anions from pairing. So fast a quench leaves more disorder than a real glass has, and the composition may really crystallise or unmix.", "cell": "Number 1 of 6. One cell's values scatter about the glass's.", "atoms_in_the_cell": {"In": 16, "O": 57, "Zn": 15, "Zr": 9}, "structure": {"method": "A learned potential's quench, last relaxed in r²SCAN+rVV10 by our DFT code.", "cubic_cell_side_angstrom": 10.839, "positions_angstrom": {"In": [[0.12, 0.73, 3.42], [3.5, 9.71, 8.8], [6.29, 6.27, 5.14], [7.59, 3.14, 7.1], [7.98, 7.2, 10.69], [0.69, 6.72, 1.61], [8.7, 8.52, 4.35], [0.98, 8.68, 5.66], [5.84, 7.04, 8.07], [10.14, 3.16, 1.12], [2.38, 3.85, 1.74], [3.0, 0.94, 6.07], [1.76, 5.4, 7.03], [10.8, 2.78, 6.65], [3.12, 9.78, 3.35], [4.67, 4.02, 7.62]], "O": [[7.32, 8.15, 8.97], [2.17, 8.12, 4.07], [8.88, 2.03, 2.48], [9.34, 10.18, 3.23], [7.58, 8.63, 1.28], [5.43, 7.98, 6.25], [1.95, 7.47, 0.17], [6.81, 4.21, 3.67], [6.34, 5.11, 6.85], [8.41, 5.46, 9.58], [3.75, 5.34, 0.99], [0.95, 2.3, 2.15], [0.31, 4.91, 0.41], [10.02, 1.72, 4.99], [9.18, 1.79, 7.73], [4.03, 0.24, 10.3], [4.3, 10.58, 7.16], [7.49, 10.21, 6.92], [7.34, 1.92, 5.43], [1.36, 3.82, 5.44], [8.17, 7.31, 6.19], [4.88, 6.27, 3.55], [1.68, 9.18, 7.55], [10.09, 7.89, 0.07], [5.4, 5.53, 9.45], [1.55, 1.58, 7.55], [1.65, 10.07, 9.9], [1.75, 5.47, 2.97], [0.34, 4.21, 8.16], [8.79, 0.12, 0.19], [4.12, 2.66, 6.17], [7.43, 7.01, 3.6], [3.54, 5.51, 5.92], [7.14, 5.61, 1.12], [6.26, 2.98, 8.66], [0.43, 6.51, 5.71], [10.09, 7.16, 8.25], [6.78, 9.5, 4.2], [4.02, 3.37, 3.1], [3.14, 0.56, 2.07], [9.89, 9.43, 5.9], [1.84, 6.69, 8.66], [3.01, 4.44, 8.76], [4.48, 8.78, 2.09], [9.1, 4.19, 5.98], [4.45, 0.19, 4.54], [0.32, 1.86, 10.3], [8.43, 2.83, 10.71], [0.58, 10.4, 1.64], [10.07, 9.83, 8.74], [5.83, 0.92, 1.57], [5.69, 3.43, 0.74], [4.31, 7.9, 9.3], [9.73, 4.49, 3.12], [1.63, 10.75, 4.76], [9.95, 7.49, 2.71], [2.8, 2.59, 0.08]], "Zn": [[9.55, 6.02, 6.59], [0.34, 5.07, 4.28], [0.71, 0.04, 8.21], [8.79, 0.55, 6.05], [3.29, 3.81, 4.87], [10.32, 5.34, 9.46], [7.62, 1.3, 1.18], [1.64, 3.03, 9.26], [8.6, 5.95, 2.57], [6.22, 8.33, 2.68], [4.86, 10.18, 0.94], [4.69, 1.49, 3.06], [3.1, 6.48, 4.17], [4.69, 1.95, 0.1], [9.37, 1.26, 9.59]], "Zr": [[1.84, 0.72, 0.5], [0.71, 8.2, 9.38], [9.48, 9.51, 1.35], [3.37, 6.21, 10.03], [5.47, 4.84, 2.24], [8.41, 3.08, 4.11], [8.76, 8.75, 7.67], [5.82, 9.95, 5.84], [6.96, 4.17, 10.21]]}}, "density": {"method": "The volume that VASP's r²SCAN+rVV10 gave after the learned potential's quench.", "known_error": "It was 4% from the measured density (root mean square) in 45 oxide glasses and dense films.", "g_per_cm3": 5.93}, "thermal_conductivity": {"method": "Calculated by the harmonic theory of Allen and Feldman, in r²SCAN+rVV10 without spin, by our plane-wave PAW DFT code. That relaxed the cell's atoms again at its volume, to 0.003 eV/Å, and found its force constants by perturbation theory, at 500 eV and Γ. They were interpolated to 4×4×4 wavevectors, with the long-ranged forces of the Born charges. A mode's diffusivity sums its couplings to the others by the heat flux, and we gave that sum's delta function a Gaussian's standard deviation of 1 meV, which is four spacings of the lower half of the modes. The modes have Bose–Einstein statistics, and the structure is frozen at every temperature. Anharmonicity, the long free paths of sound waves, any electrons' heat and a film's interfaces are left out.", "known_error": "It usually reads low, and it failed its check on films. For about 55 bulk oxide glasses at room temperature, it gave a median 0.8 of the measured value, and 0.65 to 1.1 for eight in ten. About a quarter of those were measured as diffusivities, which we multiplied by our own heat capacities. For 19 oxide and nitride films the median was 0.8 too, but that range was 0.5 to 1.6, and it predicted the changes between one laboratory's films no better than assuming none. In–Zn and In–Ga–Zn oxides read 0.45 to 0.75, and no oxide of Hf or Zr could be checked. Other temperatures are nearly unchecked, and the cold values can be much lower still, as Si₃N₄'s was at 100 K.", "at_300_k_w_per_m_k": 0.77, "along_x_y_and_z_at_300_k_w_per_m_k": [0.787, 0.727, 0.795], "by_temperature_w_per_m_k": {"100 K": 0.423, "150 K": 0.562, "200 K": 0.659, "250 K": 0.725, "300 K": 0.77, "400 K": 0.824, "500 K": 0.853, "600 K": 0.87}}, "dielectric_response": {"method": "Perturbation theory in r²SCAN+rVV10 by our DFT code, on a shifted 2×2×2 mesh, with the ions' part from the harmonic modes at Γ. One soft mode can dominate that part in a cell.", "known_error": "These weren't themselves checked against measurements. In 356 oxide cells both constants were a median 2% above those of a method in VASP, whose static constant erred by about 25% against measured oxides. That one was 1.6 to 1.8 times too high for five of nine films with much La or Zr, and only 0.4 to 0.6 of the four highest measured constants, those of Nb₂O₅, SrTa₂O₆, LaLuO₃ and a bismuth borate.", "electronic_dielectric_constant": 4.27, "static_dielectric_constant": 16.9, "mean_born_charges_e": {"In": 3.21, "O": -2.26, "Zn": 2.14, "Zr": 5.02}}, "notes_on_the_results": {"remarks": ["1 of the 6 melts showed Bragg peaks at first, and ended amorphous only when cooled again, faster."]}, "run_times": ["r²SCAN+rVV10 relaxation, perturbation theory with a field and Allen–Feldman sums in our DFT code (97 atoms): 582 s on 16 vCPUs (AMD EPYC)."]}